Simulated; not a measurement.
{"formula": "La3IrS2", "space_group": "I4/mmm", "property": "Bader charges", "method": {"name": "r²SCAN+rVV10, with Bader's analysis of the density", "program": "our DFT code", "known_error": "In our tests on over 100 crystals, our DFT code's and VASP's mean charges of an element differed by 0.01 e in the median, and by about 0.3 e at most, in perchlorates, where our DFT code's match a calculation with all the electrons."}, "notes": ["Sites are numbered by element in the order of the structure's list, and are given only where an element's atoms differ by 0.05 e or more.", "A Bader charge is not an oxidation state: in a salt it's usually smaller, and in an alloy it also counts how the atoms share the space.", "Our own script averages the atoms' charges, and gives any maximum of the density on a bond between two like atoms of a non-metal or metalloid to those atoms.", "Electrons between the atoms, as in an electride, count as an atom's unless the density has a maximum there.", "The values leave out spin–orbit coupling."], "values": {"mean_charges_e": {"La": 1.58, "Ir": -1.83, "S": -1.46}, "charges_of_unlike_sites_e": {"La1": 1.54, "La2": 1.61}, "mean_basin_volumes_Å3": {"La": 22.0, "Ir": 32.3, "S": 28.6}}, "structure": {"cell": {"a": 4.216, "c": 17.501}, "sites": [["La", "2a", 0, 0, 0], ["La", "4e", 0, 0, 0.3412], ["Ir", "2b", 0, 0, 0.5], ["S", "4e", 0, 0, 0.1709]], "relaxed_in": "r²SCAN+rVV10", "starting_structure": "a calculated one from the Alexandria database"}, "ground_state": {"method": "r²SCAN+rVV10", "program": "our DFT code", "energy_above_hull_meV_per_atom": 30, "magnetic_order": "none"}, "run_times": {"this_property": ["Our DFT code, r²SCAN+rVV10 single point with Bader charges (6 atoms, 576 k-points): 19 s on 4 vCPUs (AMD EPYC)."]}}